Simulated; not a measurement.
{"formula": "Fr2YbI4", "space_group": "I4/mmm", "property": "spin–orbit splittings at the band edges", "method": {"name": "r²SCAN with spin–orbit coupling", "program": "dft", "known_error": "In our tests on 11 semiconductors with no atom heavier than tellurium, r²SCAN's split-off energies were typically 5% under the measured ones (in Carrier and Wei, arXiv:cond-mat/0403409), while its gaps are usually too narrow, and its spin splittings have had only one test against measurement (Sakano et al., arXiv:1205.3005)."}, "notes": ["The bands, and so the gap, were made self-consistent with spin–orbit coupling, with no atom moved.", "The crystal has an inversion, which with time reversal keeps every level twofold, so no band's spins are split.", "The remaining notes are on the crystal's structure and ground state.", "Nearly all the compounds of Fr from which the hull is built are copies of like elements' compounds, so a missing competing phase is likelier than usual.", "r²SCAN binds trivalent Yb too weakly, by about 0.6 eV for each Yb atom beyond its usual error, and divalent YbCl₂ by 0.4, in our tests against measurement.", "r²SCAN puts ytterbium's filled 4f states too high, so the real gap may be much wider than r²SCAN's.", "The ground state's two gaps alone don't show whether spin–orbit coupling has inverted the bands.", "With spin–orbit coupling a gap in r²SCAN+rVV10 is usually too narrow, unless the bands are inverted, so it needn't be nearer the real one than the gap without."], "structure": {"cell": {"a": 6.05, "c": 19.329}, "sites": [["Fr", "4e", 0, 0, 0.3598], ["Yb", "2a", 0, 0, 0], ["I", "4c", 0, 0.5, 0], ["I", "4e", 0, 0, 0.1608]], "relaxed_in": "r²SCAN+rVV10", "starting_structure": "a guess, made by putting other elements into another crystal's structure, with its cell estimated from like compounds, by learned potentials and a fit to DFT's volumes"}, "values": {"r²SCAN_gap_without_the_coupling_eV": 1.06, "r²SCAN_gap_with_the_coupling_eV": 0.52, "valence_top_at": "Γ", "conduction_bottom_at": "Γ", "valence_spin_splitting_meV": 0, "valence_spin_splitting_coefficient_α_eV_Å": 0, "conduction_spin_splitting_meV": 0, "conduction_spin_splitting_coefficient_α_eV_Å": 0}, "ground_state": {"method": "r²SCAN+rVV10", "program": "dft", "energy_above_hull_meV_per_atom": 12, "magnetic_order": "none"}, "notes_on_the_results": {"notes": ["Without the coupling, neither edge is a threefold level that lies clear of the other bands, so no split-off energy is given."]}, "run_times": {"this_property": ["r²SCAN single point, 2 runs (7 atoms): 34 s (147 k-points) and 35 s (32 k-points) on 4 vCPUs (Intel Xeon).", "r²SCAN single point with band energies, 2 runs (7 atoms, 32 k-points): 36 s (bands at 3 k-points) and 74 s (bands at 39 k-points) on 4 vCPUs (Intel Xeon).", "r²SCAN+SOC single point with band energies (7 atoms, 32 k-points, with a search for the band edges over many further k-points): 3.0 min on 16 vCPUs (Intel Xeon).", "Together these used 59 vCPU-minutes."]}}